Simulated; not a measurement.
{"formula": "Fe7Al2", "space_group": "P-3m1", "property": "phonon-limited electrical resistivity", "method": {"name": "Harmonic phonons and their coupling to each spin's electrons by linear response in PBEsol, without spin–orbit coupling, and then the Boltzmann equation with the spins held in the ground state's order, whose result our own script scales to the converged plasma energies", "program": "dft", "known_error": "It leaves out magnons and disorder of the spins, and in our tests it gave 0.24 to 0.79 times the measured resistivities of seven magnets that are ordered at 300 K, and Fe's current a polarisation of 21%, against 77% measured in a film (arXiv:2412.20531)."}, "notes": ["The mesh of phonons stands for a supercell 12 Å wide.", "The resistivity that is given without an axis is the inverse of the conductivity's mean over directions, any mean free path is a mean too, and each plasma energy a root mean square.", "The current is shared between the spins by Ziman's formula, as if only phonons scattered, and no collision flipped a spin.", "Magnons and disorder of the spins are left out. They add to the resistivity and mix the two spins' currents, the more so the nearer the ordering temperature is, which isn't calculated here.", "A magnet's phonons are interpolated plainly, with no correction from the mesh for the Fermi surface, which can put λ a fifth or more off.", "These numbers are for spins that are held in order, which can itself make directions differ. If the real crystal orders only below 300 K, or not at all, then at 300 K its current isn't polarised, and any disordered moments may scatter more than the phonons do.", "It's in PBEsol since we don't run r²SCAN's linear response on magnets.", "The remaining notes are on the crystal's structure and ground state.", "r²SCAN puts the magnetic metals Cr, Fe and Co too low in energy beside many of their compounds, so one that has been made can seem unstable, most of all where that element is among its competing phases.", "r²SCAN can give a metal moments that are too large, or that the real one lacks, and can choose the wrong order."], "caution": "Some of these results are doubtful; see the notes after them.", "structure": {"cell": {"a": 4.098, "c": 7.458}, "sites": [["Fe", "1a", 0, 0, 0], ["Fe", "2c", 0, 0, 0.3398], ["Fe", "2d", "1/3", "2/3", 0.1058], ["Fe", "2d", "1/3", "2/3", 0.4315], ["Al", "2d", "1/3", "2/3", 0.7704]], "relaxed_in": "r²SCAN", "starting_structure": "a guess, made by putting other elements into another crystal's structure, and relaxing or resizing it with learned potentials"}, "values": {"resistivity_300K_microohm_cm": 26, "resistivity_by_axis_300K_microohm_cm": {"a": 29, "c": 21}, "current_weighted_mean_free_path_300K_nm": 7.4, "currents_spin_polarisation_towards_the_majority_percent": 75, "largest_size_of_that_polarisation_along_any_direction_percent": 79, "carriers_by_spin": {"majority": {"plasma_energy_eV": 2.9, "states_at_fermi_level_per_eV_per_atom": 0.37, "electron_phonon_coupling_lambda": 0.23, "transport_electron_phonon_coupling": 0.23}, "minority": {"plasma_energy_eV": 1.8, "states_at_fermi_level_per_eV_per_atom": 0.52, "electron_phonon_coupling_lambda": 0.66, "transport_electron_phonon_coupling": 0.63}}}, "ground_state": {"method": "r²SCAN", "program": "dft", "energy_above_hull_meV_per_atom": 9, "magnetic_order": "ferromagnetic"}, "notes_on_the_results": {"notes": ["The values aren't for the structure given, but for the one to which it relaxes again in PBEsol, where its volume is 5.9% smaller. The moments within its atoms' spheres are 22% below the ground state's, and its net moment is 13.90 μB per formula unit, against the ground state's 17.25.", "Any mean free path isn't scaled to the converged plasma energies, and its convergence wasn't checked. With an eighth of the points on the mesh for the Fermi surface, the resistivity differs by up to 5%. For any spin that carries much of the current, the full mesh's density of states is within 3% of the converged one. The phonons' own mesh wasn't refined. At q = (0.5, 0, 0) and q = (0.5, 0, 0.5) in the reciprocal axes of the cell that is given, where a distortion would double the primitive cell, the phonons are merely interpolated, so an instability there could be missed."]}, "run_times": {"this_property": ["PBEsol single point, 2 runs (9 atoms, spin-polarised): 6 s (108 k-points) and 31 s (1,029 k-points) on 4 vCPUs (Intel Xeon).", "PBEsol relaxation (9 atoms, 405 k-points, spin-polarised, 6 steps): 6 s on 16 vCPUs (AMD EPYC).", "PBEsol DFPT electron–phonon coupling with its ground state and Boltzmann resistivity (9 atoms, 486 k-points, 18-point q-mesh, 9,216-point fine k- and q-mesh, spin-polarised): 56 min on 60 vCPUs (Intel Xeon).", "Together these used 56 vCPU-hours."]}}